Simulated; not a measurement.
{"property": "capture of carriers at a defect's level", "host": "α-quartz SiO₂", "formula": "SiO2", "space_group": "P3_221", "defect": "Sn on a site of Si next to a vacancy of Si", "symbol": "Sn_Si–v_Si", "level": "(-2/-3)", "method": "Every value is calculated by DFT, and not measured, in our plane-wave PAW DFT code. Each is under its method's name: the screened hybrid HSE06; DD-r²SCAN, which is r²SCAN with a share of 1/ε∞ = 0.417 of unscreened exact exchange; the middle-range hybrid HISS; or plain r²SCAN, whose gap is too narrow. The cell has 144 sites, on r²SCAN's lattice, with one mean-value k-point and smooth cutoffs centred on 510 eV (HSE06 and HISS) and 540 eV (DD-r²SCAN and r²SCAN). Each charge's start came from a search of many sites, shapes and spins in r²SCAN and HSE06, on an earlier build. HSE06 relaxed those starts. To find two states that a downhill path joins, one charge's structure is then given the other charge and relaxed. Each method relaxed both states at those spins, and followed each along the line through the minima, with closed shells kept unpolarised. Lower electronic states were searched for at both minima's structures, and not at the other points. The points take a looser SCF tolerance than the default, which moved a test's energy by under 0.2 meV. Where the carrier leaves its orbital on the defect, the difference of the two curves is extended as a straight line. Levels have Kumagai and Oba's correction (Phys. Rev. B 89, 195205), and count from that method's own band edges. The ions beyond the cell are added, as a second vibration that a point charge displaces, to the relaxation energies, Huang–Rhys factors, light, barriers and cross-sections. Cross-sections follow Alkauskas, Yan and Van de Walle (Phys. Rev. B 90, 075202), on each method's anharmonic curves. All take HSE06's electron–phonon coupling with the bands within 26 meV of the edge, uncorrected for the cell's charge, and a point charge's Sommerfeld factor at HSE06's harmonic mean mass. That analysis is by our own code. There is no spin–orbit coupling, dispersion term, vibrational entropy or narrowing of the gap by vibrations.", "lab_check": {"result": "This kind missed most of the marks that were set before it was compared with measurements. Only its levels passed. The figures are HSE06's, mostly for Si, Ge and GaN, and no gate oxide or silicon nitride was checked.", "levels": "Passed in HSE06 and DD-r²SCAN, and missed in the other two. 55 of 57 were found, and missed by 0.13 eV on average (10% of the gap), and by up to 0.67. DD-r²SCAN's missed by 0.13, HISS's by 0.18 and r²SCAN's by 0.28. Differences within a host missed by 0.14 eV, which is 90% of their mean size, though those over 0.2 eV had the right sign in 93% of pairs. The only three in oxides (Ga₂O₃ and ZnO) were all about 0.4 eV too shallow (34 to 71% of their depth). HSE06's gaps of GaN and AlN are 8% too narrow, and the other hybrids' 5 to 16% too wide. Oxides' gaps may be further off.", "relaxation_energies": "Missed. 20 were too large by 0.17 eV on average (53% of the measured mean), as an offset and not a factor, and the other hybrids' were larger still. In GaN about 0.07 eV of that comes from how the measured ones are defined. Changes within a host were good to 28%, and those over 0.1 eV had the right sign in 96% of pairs. Ten phonon energies were 37% too low, largely as they leave out the ions beyond the cell.", "light": "Missed. All 16 energies were too low, by 0.45 eV on average (17%; DD-r²SCAN's missed by 12% and HISS's by 11%) and by up to 1.3 in ZnO, though changes over 0.2 eV within a host all had the right sign. Ten widths in GaN were within 11% on average, but their order was unreliable.", "cross_sections": "Missed badly. 30 of 44 got a value. The 16 that release under three times their relaxation energy were off by a median factor of 10, and by up to 10⁵. The other 14 were off by a median factor of about 6,000, and by up to 10¹⁰ or more, nearly all too low, as were all 7 at attractive centres.", "barriers": "Missed. The cross-sections' own had a value for only 11, which missed by 0.02 eV on average, or as much as their size. Of the 16 classical barriers on the curves, 8 were under 0.1 eV, and the rest were 0.12 to 2.3 eV. So a high barrier or a small cross-section here doesn't show that the real capture is slow."}, "known_error": "A random sample, of 69 levels of 25 defects, was repeated in HSE06 in a cell about twice as large, at one k-point. In gaps over 2 eV the levels moved by 0.3% of the gap on average, the relaxation energies by 1.5% of their mean and the barriers by 5% of theirs. In narrower gaps those were 1.3%, 7% and 27%, the last mostly in a few cases. Cross-sections typically moved under twofold, but at worst by over 10⁵ (in Ge). By the later, fuller set of those repeats, about one in nine distances between the minima, and one in seven Huang–Rhys factors, moved by 10% or more. Searching 26 crossings in all coordinates changed their barriers by about 20% of their mean, and lowered 5 by over 0.1 eV. In a small cell, VASP's HSE06 repeated 172 sums of the two relaxation energies to 0.3% of their mean in the wider gaps, and to 0.5% in the narrower. In one more it ended in another electronic state, and was 55% higher. A barrier that rests on an extended curve is rough. Searching 61 defects again, with three times the random moves, found a lower state at 7 of their 183 stable charges (4%).", "definitions": "Q is the mass-weighted distance along the straight line from the higher charge's minimum (x = 0) to the lower's (x = 1). A charge's relaxation energy is its energy at the other's structure above its own minimum. Its phonon energy is from the cell's curvature along Q about that minimum, and its Huang–Rhys factor counts the phonons in its relaxation. A barrier on the curves is the least classical energy at which the two states meet, with the carrier at its band's edge. Tunnelling or a crossing off the line can make a real activation energy far lower, and a repulsive centre's field adds to it. Marcus's is (released − λ)²/4λ, for the mean relaxation energy λ, where the two are within twofold. A capture is inverted if it releases more than the final charge's relaxation energy. Light's energies are vertical ones, between the level and that band's edge. They're given where they lie in the gap and both charges keep the carrier on the defect, and don't show that it glows. A width is at half height, for a Gaussian. It takes one vibration along the line for all those in the cell, and so is narrower than they would give wherever soft and stiff ones both take part. A cross-section is for direct capture by many phonons alone, into one final structure, and is the coefficient over √(3kT/m), with the density-of-states mass. It leaves out capture through excited or hydrogen-like states, other vibrations, Auger capture and light, so a real one can be far larger. The carrier is taken to be in its band, though many oxides trap holes by themselves. A host's atom between the sites, with an empty site beside it, has sometimes just swung aside by about 1 Å, with its bonds whole. A small v is a vacancy.", "notes_with_values_in_HSE06_unless_they_name_another_method": ["Some of these results are doubtful; see the notes after them."], "band_gap_eV": {"HSE06": 7.82, "DD-r²SCAN": 10.58, "HISS": 8.97, "r²SCAN": 6.61}, "level_above_valence_band_eV": {"HSE06": 7.17, "DD-r²SCAN": 8.78, "HISS": 7.98, "r²SCAN": 5.94}, "distance_between_the_minima_u½Å": {"HSE06": 10.36, "DD-r²SCAN": 10.81, "HISS": 10.75, "r²SCAN": 10.39}, "longest_move_of_an_atom_Å": {"HSE06": 1.21, "DD-r²SCAN": 1.24, "HISS": 1.23, "r²SCAN": 1.16}, "part_of_each_relaxation_energy_from_ions_beyond_the_cell_eV": 0.33, "states": [{"charge": -2, "net_spin_μB": 0, "structure_in_HSE06": "One O lies between the sites, with 1 O at 1.44 Å and 1 Sn at 2.08 Å. One Sn lies 0.62 Å from a 2-fold site of O, with 6 O at 2.00 to 2.12 Å. A 2-fold site of O is empty, 1.08 Å from the O, 4.10 Å from the O and 2.73 Å from the Sn.", "relaxation_energy_eV": {"HSE06": 5.37, "DD-r²SCAN": 6.89, "HISS": 6.46, "r²SCAN": 4.03}, "phonon_energy_meV": {"HSE06": 59, "DD-r²SCAN": 63, "HISS": 62, "r²SCAN": 51}, "Huang_Rhys_factor": {"HSE06": 88.0, "DD-r²SCAN": 110.0, "HISS": 100.0, "r²SCAN": 76.0}}, {"charge": -3, "net_spin_μB": 1, "structure_in_HSE06": "One Si lies between the sites, with 4 O at 1.61 to 1.63 Å. One Sn lies 0.74 Å from a 2-fold site of O, with 6 O at 1.98 to 2.12 Å. A 4-fold site of Si is empty, 3.36 Å from the Si, 1.65 Å from the O and 2.02 Å from the O. A 4-fold site of Si is empty, 1.09 Å from the Si, 4.54 Å from the O and 2.71 Å from the O. A 2-fold site of O is empty, 3.85 Å from the Si, 1.05 Å from the O and 3.06 Å from the O. A 4-fold site of Si is empty, 3.54 Å from the Si, 3.03 Å from the O and 2.60 Å from the O.", "relaxation_is_a_rough_one_from_an_extended_curve_in": "HSE06, DD-r²SCAN, HISS and r²SCAN", "relaxation_energy_eV": {"HSE06": 3.64, "DD-r²SCAN": 4.25, "HISS": 4.14, "r²SCAN": 3.39}, "phonon_energy_meV": {"HSE06": 76, "DD-r²SCAN": 79, "HISS": 78, "r²SCAN": 70}, "Huang_Rhys_factor": {"HSE06": 46.0, "DD-r²SCAN": 52.0, "HISS": 52.0, "r²SCAN": 46.0}}], "electron_capture": {"reaction": "Sn_Si–v_Si(-2) + e⁻ → Sn_Si–v_Si(-3)", "centre": "repulsive", "energy_released_eV": {"HSE06": 0.65, "DD-r²SCAN": 1.8, "HISS": 0.99, "r²SCAN": 0.67}, "Marcus's_barrier_eV": {"HSE06": 0.83, "DD-r²SCAN": 0.64, "HISS": 0.88, "r²SCAN": 0.62}, "absorbed_light_that_frees_the_carrier_eV": {"HSE06": 6.02, "DD-r²SCAN": 8.7, "HISS": 7.45, "r²SCAN": 4.7}, "no_cross_section": "No usable electron–phonon coupling was obtained."}, "hole_capture": {"reaction": "Sn_Si–v_Si(-3) + h⁺ → Sn_Si–v_Si(-2)", "centre": "attractive", "energy_released_eV": {"HSE06": 7.17, "DD-r²SCAN": 8.78, "HISS": 7.98, "r²SCAN": 5.94}, "barrier_on_the_curves_eV": {"HSE06": "not found, as the level stops moving", "DD-r²SCAN": "not found, as the level stops moving", "HISS": "not found, as the level stops moving", "r²SCAN": "not found, as the level stops moving"}, "Marcus's_barrier_eV": {"HSE06": 0.4, "DD-r²SCAN": 0.46, "HISS": 0.34, "r²SCAN": 0.34}, "emitted_light_eV": {"HSE06": 1.8, "DD-r²SCAN": 1.89, "HISS": 1.53, "r²SCAN": 1.91}, "its_width_at_0_K_eV": {"DD-r²SCAN": 0.5}, "no_cross_section": "No usable electron–phonon coupling was obtained."}, "agreement_between_methods": {"the_level_lies": {"in the gap's upper half": "HSE06, DD-r²SCAN, HISS and r²SCAN"}, "the_electron's_capture_is": {"not inverted": "HSE06, DD-r²SCAN, HISS and r²SCAN"}, "the_hole's_capture_is": {"inverted": "HSE06, DD-r²SCAN, HISS and r²SCAN"}, "range_of_λ_among_the_hybrids_as_percent_of_its_mean": 21}, "atoms_in_HSE06": {"orbital_that_takes_the_carrier": "By Löwdin's projections at x = 0.5 and one k-point, which can make like atoms differ, it has 48% on O1 (mostly p) and 39% on O3 (mostly p), and 0% on the half of the atoms that is furthest from the defect.", "bonds_and_near_distances_that_change_most_Å_from_-2_to_-3": ["Si2–O1 3.544 → 1.615", "Si2–O9 1.613 → 2.862", "O3–O1 1.442 → 2.466", "O7–O1 2.835 → 3.168", "O3–O4 2.645 → 2.913", "O2–O6 2.738 → 2.607", "O1–Sn1 2.083 → 1.995", "Si3–O9 1.596 → 1.530", "Si3–O10 1.610 → 1.666"], "columns": "atom | place at x = 0, in Å from the defect's middle | move to x = 1, in Å | moments at x = 0 and 1, in μB | Bader charges likewise", "nearest_atoms": ["O1 | -0.54 -1.86 -0.83 | -0.39 0.91 0.04 | 0.00 0.10 | -0.60 -1.45", "Sn1 | 0.50 -0.48 0.33 | 0.00 0.24 0.07 | 0.00 0.00 | 2.73 2.75", "O3 | 0.47 -2.56 -1.58 | 0.00 -0.27 0.02 | 0.00 0.79 | -0.94 -0.93", "Si1 | -1.31 2.37 -0.85 | 0.06 0.04 0.09 | 0.00 0.00 | 3.34 3.33", "O8 | -2.03 3.40 0.19 | -0.15 0.08 -0.13 | 0.00 0.00 | -1.68 -1.68", "Si2 | -2.59 0.41 -2.63 | 0.74 -0.59 0.76 | 0.00 0.01 | 3.35 3.33", "O9 | -3.56 0.81 -3.85 | 0.17 0.26 -0.08 | 0.00 0.00 | -1.68 -1.61", "O10 | -4.99 -0.45 -5.63 | 0.05 0.03 0.08 | 0.00 0.00 | -1.68 -1.68", "Si3 | -5.04 0.61 -4.42 | 0.22 0.13 0.05 | 0.00 0.00 | 3.35 3.30"]}, "curves_in_HSE06": {"columns": "x | Q in u½Å | the cell's energy in eV above its own minimum, of Sn_Si–v_Si(-2) | of Sn_Si–v_Si(-3). Brackets mark a point that the curve leaves out, as one charge's electrons are changing their state there or before it, and a dash one that wasn't obtained.", "points": ["-0.21 | -2.19 | 2.635 | (4.904)", "-0.16 | -1.68 | 1.430 | (3.707)", "-0.11 | -1.16 | 0.626 | (2.908)", "-0.07 | -0.68 | 0.201 | (2.485)", "0.00 | 0.00 | 0.000 | (2.275)", "0.10 | 1.04 | 0.351 | (2.403)", "0.20 | 2.07 | 1.188 | 2.282", "0.30 | 3.11 | 2.253 | 2.243", "0.40 | 4.14 | 3.343 | 2.286", "0.50 | 5.18 | 4.301 | 2.269", "0.60 | 6.22 | 5.010 | 2.079", "0.70 | 7.25 | 5.377 | 1.662", "0.80 | 8.29 | 5.340 | 1.047", "0.90 | 9.33 | 5.099 | 0.373", "1.00 | 10.36 | 5.039 | 0.000", "1.07 | 11.06 | 5.491 | 0.315", "1.09 | 11.30 | 5.827 | 0.620", "1.13 | 11.70 | 6.686 | 1.442", "1.16 | 12.06 | 7.917 | 2.655"]}, "host_crystal": {"primitive_cell_Å": ["4.9192 0.0000 0.0000", "-2.4596 4.2602 0.0000", "0.0000 0.0000 5.4160"], "supercell_matrix": [[-2, 1, 0], [-2, -3, 0], [2, 1, 2]], "nearest_image_Å": 13, "means_over_directions_in_r²SCAN": {"optical_permittivity": 2.4, "static_permittivity": 4.5, "mean_longitudinal_optical_phonon_meV": 124}, "masses_of_one_band_and_valley_in_HSE06": {"electron": {"density_of_states": 0.49, "harmonic_mean": 0.49}, "hole": {"density_of_states": 4.2, "harmonic_mean": 3.0}}}, "notes_on_the_results": {"notes_with_values_in_HSE06_unless_they_name_another_method": ["The search for starts, in HSE06 or r²SCAN, met a state well under its own lowest Sn_Si–v_Si(-2), at this charge or another, in which the host had rearranged further or another defect had formed. That state wasn't taken as a start.", "At the other charge's structure Sn_Si–v_Si(-2) has a lower electronic state than the one whose values are given: by 1.44 eV in HSE06 (net spin 2 μB), 3.27 eV in DD-r²SCAN (net spin 2 μB), 2.42 eV in HISS (net spin 2 μB) and 0.75 eV in r²SCAN (net spin 2 μB).", "In Sn_Si–v_Si(-2) an atom has taken another's site.", "Sn_Si–v_Si(-3) is never the lowest charge (a negative U), by at least 0.22 eV: -2 and -4 are equal at 5.53 eV from the valence band's edge.", "The search for starts, in HSE06 or r²SCAN, met a state well under its own lowest Sn_Si–v_Si(-3), at this charge or another, in which the host had rearranged further or another defect had formed. That state wasn't taken as a start.", "When the search's Sn_Si–v_Si(-2), which is 1.43 eV above the lowest, was given an electron, it relaxed to a state 1.68 eV above the lowest Sn_Si–v_Si(-3).", "In HSE06, DD-r²SCAN, HISS and r²SCAN the charge correction of Sn_Si–v_Si(-3) is large or fits poorly, so the level is less sure.", "In HSE06, DD-r²SCAN, HISS and r²SCAN the level stops moving along the line before it reaches the valence band. An excited state, which an extended curve may follow, or other motions could still take it there, so this doesn't show that holes are captured slowly.", "In HSE06, DD-r²SCAN, HISS and r²SCAN a curve has a hump between the minima, so the straight line is a poor path, and its barriers, phonon energies and cross-sections may be far off.", "In HISS the carrier changes its orbital on the defect between the minima. The curves keep to one orbital, so barriers beyond that change are less sure.", "In r²SCAN an atom ended over 0.25 Å from its start, so the values are for another structure than HSE06's.", "A level that involves a strongly relaxed state can depend on the cell. "]}, "run_times": ["HSE06 relaxation and search for lower electronic states in our DFT code, 4 runs (143 atoms): 17 to 52 s each on one H100.", "HSE06 in our DFT code: both charges' relaxations, the points of both curves, and the searches for lower electronic states (143 atoms): 240 s on one H100.", "HSE06 relaxation of the perfect supercell, and band edges in the primitive cell, in our DFT code (144 atoms): 15 s on one H200.", "DD-r²SCAN in our DFT code: both charges' relaxations, the points of both curves, and the searches for lower electronic states (143 atoms): 362 s on one H100.", "DD-r²SCAN relaxation of the perfect supercell, and band edges in the primitive cell, in our DFT code (144 atoms): 14 s on one H200.", "HISS in our DFT code: both charges' relaxations, the points of both curves, and the searches for lower electronic states (143 atoms): 461 s on one H100.", "HISS relaxation of the perfect supercell, and band edges in the primitive cell, in our DFT code (144 atoms): 24 s on one H200.", "r²SCAN in our DFT code: both charges' relaxations, the points of both curves, and the searches for lower electronic states (143 atoms): 1,031 s on 32 vCPUs (AMD EPYC 9755).", "r²SCAN relaxation of the perfect supercell, and band edges in the primitive cell, in our DFT code (144 atoms): 10 s on 32 vCPUs (AMD EPYC)."]}